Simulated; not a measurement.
{"series": "Core levels after adsorption of AlMe3 on Si(100)", "what_changes": "how the surface is ended", "about": "These values are gathered from the members' own records, and the series may have further members that aren't given here. A pair of members is compared in the methods that have both. The methods disagree on it if two put it in opposite orders, each by more than any stated margin, and it's otherwise too close to tell if one is within that margin. Signs are counted likewise. A percentage is null where the mean size is within the margin. Agreement between methods doesn't show that they're right.", "quantities": [{"quantity": "Al 2p3/2 binding energy from the clean face's vacuum level, in eV", "methods_and_checks": ["Plane-wave PAW DFT in VASP 6.6.1, as the difference of total energies with and without a core hole, corrected on a surface for the hole's periodic images. Each functional takes the same structure, which r²SCAN+rVV10 in our DFT code relaxed, mostly from a learned potential's proposal. Each element's binding energies are tied to one measured line, so the functionals' agreement on their size shows little, and it's their changes between members that test them. The runs have a frozen core, and on our test molecules r²SCAN's 2p shifts of Al, Si, P and S were on average 6 to 7% larger than all-electron PySCF's, by up to 0.6 eV, and some metals' were off by as large a share or more. A small shift whose initial- and final-state parts nearly cancel can be off by a larger one. A member with unlike atoms of an element gives the sort that its note names. Unless the quantity names an element, that atom can be of another element from one member to the next, as the one that binds comes first. Outside metals each face has its own zero, its vacuum level, so a change of binding energy between faces includes that of their potentials, and spectra wouldn't show it as it stands. Members can differ in their site and coverage, and their own records have the known errors."], "members": [{"member": "Si(100)-(2×1), with one F on each dimer atom", "note": "2p3/2 of Al in AlMe3, bonded to 3 C, and to F of the surface; its sort is unchecked against measurements", "r²SCAN": 78.1, "HSE06": 78.04, "PBEsol": 78.01}, {"member": "Si(100)-(2×1), with one NH₂ and one H on each dimer, and every NH₂ on the same side of the row", "note": "2p3/2 of Al in AlMe3, bonded to 3 C, and to N of the surface; its sort is unchecked against measurements", "r²SCAN": 76.23, "HSE06": 76.16, "PBEsol": 76.14}, {"member": "Si(100)-(2×1), with one OH and one H on each dimer, and every OH on the same side of the row", "note": "2p3/2 of Al in AlMe3, bonded to 3 C, and to O of the surface; its sort is unchecked against measurements", "r²SCAN": 76.79, "HSE06": 76.72, "PBEsol": 76.7}], "agreement": {"margin": 0.1, "all methods": {"on_each_member's_sign": {"agree": 3, "disagree": 0}, "on_each_pair's_order": {"agree": 3, "disagree": 0}}, "HSE06 against r²SCAN": {"on_each_member's_sign": {"agree": 3, "disagree": 0}, "on_each_pair's_order": {"agree": 3, "disagree": 0}, "mean_difference": -0.0667, "mean_absolute_difference_as_percent_of_the_mean_size": 0.1, "mean_absolute_difference_in_changes_between_members_as_percent_of_their_mean_size": 0.5}, "PBEsol against r²SCAN": {"on_each_member's_sign": {"agree": 3, "disagree": 0}, "on_each_pair's_order": {"agree": 3, "disagree": 0}, "mean_difference": -0.09, "mean_absolute_difference_as_percent_of_the_mean_size": 0.1, "mean_absolute_difference_in_changes_between_members_as_percent_of_their_mean_size": 0.0}}}, {"quantity": "shift from free AlMe3's Al bonded to 3 C, in eV", "methods_and_checks": ["Plane-wave PAW DFT in VASP 6.6.1, as the difference of total energies with and without a core hole, corrected on a surface for the hole's periodic images. Each functional takes the same structure, which r²SCAN+rVV10 in our DFT code relaxed, mostly from a learned potential's proposal. Each element's binding energies are tied to one measured line, so the functionals' agreement on their size shows little, and it's their changes between members that test them. The runs have a frozen core, and on our test molecules r²SCAN's 2p shifts of Al, Si, P and S were on average 6 to 7% larger than all-electron PySCF's, by up to 0.6 eV, and some metals' were off by as large a share or more. A small shift whose initial- and final-state parts nearly cancel can be off by a larger one. A member with unlike atoms of an element gives the sort that its note names. Unless the quantity names an element, that atom can be of another element from one member to the next, as the one that binds comes first. Outside metals each face has its own zero, its vacuum level, so a change of binding energy between faces includes that of their potentials, and spectra wouldn't show it as it stands. Members can differ in their site and coverage, and their own records have the known errors."], "members": [{"member": "Si(100)-(2×1), with one F on each dimer atom", "note": "2p3/2 of Al in AlMe3, bonded to 3 C, and to F of the surface; counted from free AlMe3's Al bonded to 3 C; its sort is unchecked against measurements", "r²SCAN": -1.24, "HSE06": -1.26, "PBEsol": -1.31}, {"member": "Si(100)-(2×1), with one NH₂ and one H on each dimer, and every NH₂ on the same side of the row", "note": "2p3/2 of Al in AlMe3, bonded to 3 C, and to N of the surface; counted from free AlMe3's Al bonded to 3 C; its sort is unchecked against measurements", "r²SCAN": -3.11, "HSE06": -3.14, "PBEsol": -3.18}, {"member": "Si(100)-(2×1), with one OH and one H on each dimer, and every OH on the same side of the row", "note": "2p3/2 of Al in AlMe3, bonded to 3 C, and to O of the surface; counted from free AlMe3's Al bonded to 3 C; its sort is unchecked against measurements", "r²SCAN": -2.55, "HSE06": -2.58, "PBEsol": -2.62}], "agreement": {"margin": 0.1, "all methods": {"on_each_member's_sign": {"agree": 3, "disagree": 0}, "on_each_pair's_order": {"agree": 3, "disagree": 0}}, "HSE06 against r²SCAN": {"on_each_member's_sign": {"agree": 3, "disagree": 0}, "on_each_pair's_order": {"agree": 3, "disagree": 0}, "mean_difference": -0.0267, "mean_absolute_difference_as_percent_of_the_mean_size": 1.2, "mean_absolute_difference_in_changes_between_members_as_percent_of_their_mean_size": 0.5}, "PBEsol against r²SCAN": {"on_each_member's_sign": {"agree": 3, "disagree": 0}, "on_each_pair's_order": {"agree": 3, "disagree": 0}, "mean_difference": -0.07, "mean_absolute_difference_as_percent_of_the_mean_size": 3.0, "mean_absolute_difference_in_changes_between_members_as_percent_of_their_mean_size": 0.0}}}, {"quantity": "C 1s binding energy from the clean face's vacuum level, in eV", "methods_and_checks": ["Plane-wave PAW DFT in VASP 6.6.1, as the difference of total energies with and without a core hole, corrected on a surface for the hole's periodic images. Each functional takes the same structure, which r²SCAN+rVV10 in our DFT code relaxed, mostly from a learned potential's proposal. Each element's binding energies are tied to one measured line, so the functionals' agreement on their size shows little, and it's their changes between members that test them. The runs have a frozen core, and on our test molecules r²SCAN's 2p shifts of Al, Si, P and S were on average 6 to 7% larger than all-electron PySCF's, by up to 0.6 eV, and some metals' were off by as large a share or more. A small shift whose initial- and final-state parts nearly cancel can be off by a larger one. A member with unlike atoms of an element gives the sort that its note names. Unless the quantity names an element, that atom can be of another element from one member to the next, as the one that binds comes first. Outside metals each face has its own zero, its vacuum level, so a change of binding energy between faces includes that of their potentials, and spectra wouldn't show it as it stands. Members can differ in their site and coverage, and their own records have the known errors."], "members": [{"member": "Si(100)-(2×1), with one F on each dimer atom", "note": "1s of C in AlMe3, bonded to 3 H and Al; the mean of 1 at 288.44 and 2 at 288.22 in r²SCAN; its sort is unchecked against measurements", "r²SCAN": 288.29, "HSE06": 288.32, "PBEsol": 288.34}, {"member": "Si(100)-(2×1), with one NH₂ and one H on each dimer, and every NH₂ on the same side of the row", "note": "1s of C in AlMe3, bonded to 3 H and Al; its sort is unchecked against measurements", "r²SCAN": 287.06, "HSE06": 287.1, "PBEsol": 287.12}, {"member": "Si(100)-(2×1), with one OH and one H on each dimer, and every OH on the same side of the row", "note": "1s of C in AlMe3, bonded to 3 H and Al; its sort is unchecked against measurements", "r²SCAN": 287.17, "HSE06": 287.2, "PBEsol": 287.23}], "agreement": {"margin": 0.1, "all methods": {"on_each_member's_sign": {"agree": 3, "disagree": 0}, "on_each_pair's_order": {"agree": 2, "disagree": 0, "too_close_to_tell": 1}}, "HSE06 against r²SCAN": {"on_each_member's_sign": {"agree": 3, "disagree": 0}, "on_each_pair's_order": {"agree": 2, "disagree": 0, "too_close_to_tell": 1}, "mean_difference": 0.0333, "mean_absolute_difference_as_percent_of_the_mean_size": 0.0, "mean_absolute_difference_in_changes_between_members_as_percent_of_their_mean_size": 0.8}, "PBEsol against r²SCAN": {"on_each_member's_sign": {"agree": 3, "disagree": 0}, "on_each_pair's_order": {"agree": 3, "disagree": 0}, "mean_difference": 0.0567, "mean_absolute_difference_as_percent_of_the_mean_size": 0.0, "mean_absolute_difference_in_changes_between_members_as_percent_of_their_mean_size": 0.8}}}, {"quantity": "shift from free AlMe3's C bonded to 3 H and Al, in eV", "methods_and_checks": ["Plane-wave PAW DFT in VASP 6.6.1, as the difference of total energies with and without a core hole, corrected on a surface for the hole's periodic images. Each functional takes the same structure, which r²SCAN+rVV10 in our DFT code relaxed, mostly from a learned potential's proposal. Each element's binding energies are tied to one measured line, so the functionals' agreement on their size shows little, and it's their changes between members that test them. The runs have a frozen core, and on our test molecules r²SCAN's 2p shifts of Al, Si, P and S were on average 6 to 7% larger than all-electron PySCF's, by up to 0.6 eV, and some metals' were off by as large a share or more. A small shift whose initial- and final-state parts nearly cancel can be off by a larger one. A member with unlike atoms of an element gives the sort that its note names. Unless the quantity names an element, that atom can be of another element from one member to the next, as the one that binds comes first. Outside metals each face has its own zero, its vacuum level, so a change of binding energy between faces includes that of their potentials, and spectra wouldn't show it as it stands. Members can differ in their site and coverage, and their own records have the known errors."], "members": [{"member": "Si(100)-(2×1), with one F on each dimer atom", "note": "1s of C in AlMe3, bonded to 3 H and Al; the mean of 1 at -1.01 and 2 at -1.24 in r²SCAN; counted from free AlMe3's C bonded to 3 H and Al; its sort is unchecked against measurements", "r²SCAN": -1.16, "HSE06": -1.16, "PBEsol": -1.2}, {"member": "Si(100)-(2×1), with one NH₂ and one H on each dimer, and every NH₂ on the same side of the row", "note": "1s of C in AlMe3, bonded to 3 H and Al; counted from free AlMe3's C bonded to 3 H and Al; its sort is unchecked against measurements", "r²SCAN": -2.39, "HSE06": -2.38, "PBEsol": -2.42}, {"member": "Si(100)-(2×1), with one OH and one H on each dimer, and every OH on the same side of the row", "note": "1s of C in AlMe3, bonded to 3 H and Al; counted from free AlMe3's C bonded to 3 H and Al; its sort is unchecked against measurements", "r²SCAN": -2.28, "HSE06": -2.28, "PBEsol": -2.32}], "agreement": {"margin": 0.1, "all methods": {"on_each_member's_sign": {"agree": 3, "disagree": 0}, "on_each_pair's_order": {"agree": 2, "disagree": 0, "too_close_to_tell": 1}}, "HSE06 against r²SCAN": {"on_each_member's_sign": {"agree": 3, "disagree": 0}, "on_each_pair's_order": {"agree": 2, "disagree": 0, "too_close_to_tell": 1}, "mean_difference": 0.00333, "mean_absolute_difference_as_percent_of_the_mean_size": 0.2, "mean_absolute_difference_in_changes_between_members_as_percent_of_their_mean_size": 0.8}, "PBEsol against r²SCAN": {"on_each_member's_sign": {"agree": 3, "disagree": 0}, "on_each_pair's_order": {"agree": 2, "disagree": 0, "too_close_to_tell": 1}, "mean_difference": -0.0367, "mean_absolute_difference_as_percent_of_the_mean_size": 1.9, "mean_absolute_difference_in_changes_between_members_as_percent_of_their_mean_size": 0.8}}}]}